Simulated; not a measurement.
{"guest": "Ag", "face": "NiAl(110)", "about": "Ag in place of Ni, from the face inwards. That bears on whether it gathers at the face of a growing film of NiAl, or is buried in it. The face was cut from the crystal with a = 2.88 Å, with Al and Ni outermost.", "method": "Plane-wave PAW DFT in VASP 6.6.1, with its usual datasets at 450 eV. rev-vdW-DF2 made the structures, from the proposals of the learned potential PET-MAD. RPBE, BEEF-vdW and r²SCAN+rVV10 are single points on those, with all lengths scaled to each one's own lattice. The face is an ideal one, in a small cell with no other defect, and energies are electronic unless they say otherwise. The slab is Al36Ni36, 10.3 Å thick with its lowest 24 atoms held, in a cell of 0.70 nm² by 23.7 Å. Its k-mesh is 3×3 for structures and 4×4 shifted for energies, which are extrapolated from a Gaussian smearing of 0.2 eV, and have a dipole correction. The slab's runs have no spin, and each state was tested for a magnet from one start in rev-vdW-DF2. Against rev-vdW-DF2's, lengths are +1.3% in RPBE, +0.7% in BEEF-vdW, -0.7% in r²SCAN+rVV10. The guest is counted from solid Ag, and the atom that it replaces from ferromagnetic solid Ni, which needn't be in equilibrium with this compound.", "search": "One Ni atom was replaced in each of 3 of its planes. At each site, PET-MAD relaxed 32 starts up to 1.5 Å off the site, and DFT the lowest one or two that stayed within 2.4 Å of it and left the other atoms on theirs. Any structure in which whole planes of the film had slid was set aside, even if lower, since these values are for the unfaulted film. The guest may be lower between the atoms, on top of the face, or where a neighbour has filled the site, none of which is sought here, and nor is any barrier.", "known_errors": ["Our check against measurements, mostly quoted ones, had only lone atoms in pure metals, with no halogen and only two on a lattice site. It added the interstitials' zero-point energies. For the deepest H's energy against the enthalpy of solution in the bulk, in 14 cases (H), rev-vdW-DF2 was off by a mean 0.11 eV (24% of their mean size), and by 21% in the changes between them, which met our mark. The first figure is 42% in RPBE, 52% in BEEF-vdW and 23% in r²SCAN+rVV10. For the face's state against the deepest, beside the enthalpy of segregation, in 15 cases (C, S, Si and H), rev-vdW-DF2 was off by a mean 0.29 eV (23% of their mean size), and by 56% in the changes between them, which missed our mark. The first figure is 25% in RPBE, 25% in BEEF-vdW and 30% in r²SCAN+rVV10. Those on a lattice site were off by 0.70 eV (50%) and 0.75 eV (79%), against measurements that we had marked beforehand as weak.", "In random samples, the differences between a case's states and tops moved by a mean 0.01 eV (1% of their mean size) and at most 0.10 eV, in 174 cases, with two more k-points each way in rev-vdW-DF2. Lone atoms' formation energies then moved by a mean 0.01 eV (1% of their mean size) and at most 0.14 eV, in 171 cases. The Bader charges' grid wasn't tested.", "Our DFT code, a second code with its own datasets, differed on the energies between states and tops by a mean 0.02 eV (1% of their mean size) and at most 0.14 eV, in 122 cases, and in r²SCAN+rVV10 by a mean 0.02 eV (1% of their mean size) and at most 0.15 eV, in 122 cases. It didn't repeat the formation energies.", "On lattice sites, a larger slab moved those differences in rev-vdW-DF2 by a mean 0.11 eV (13% of their mean size) and at most 0.53 eV, in 18 cases, and the formation energies by a mean 0.09 eV (5% of their mean size) and at most 0.59 eV, in 20 cases.", "Between the atoms, a larger slab moved those differences in rev-vdW-DF2 by a mean 0.08 eV (4% of their mean size) and at most 0.37 eV, in 9 cases, and the formation energies by a mean 0.05 eV (4% of their mean size) and at most 0.20 eV, in 9 cases.", "With three times the starts, on the same potential, 1 of 119 states and 1 of 15 tops were new or over 0.05 eV lower."], "sites": [{"site_under_the_outermost_atoms_Å": 0.2, "the_guest_lies": "in the site", "formation_energy_eV": {"rev-vdW-DF2": 0.49, "RPBE": 0.46, "BEEF-vdW": 0.58, "r²SCAN+rVV10": 0.56, "range": "0.12 eV, 23% of their mean size", "signs": "agree"}, "energy_over_that_at_4.2_Å_eV": {"rev-vdW-DF2": -1.21, "RPBE": -1.26, "BEEF-vdW": -1.3, "r²SCAN+rVV10": -1.31, "range": "0.10 eV, 8% of their mean size", "signs": "agree"}, "in_rev-vdW-DF2": {"move_off_the_site_Å": 0.64, "height_over_the_clean_face's_outermost_atoms_Å": 0.44, "nearest_neighbours_Å": {"Al": [2.62, 2.62, 2.64, 2.64, 2.9, 2.9], "Ni": [2.94, 2.94]}, "bader_charge_e": -0.96, "largest_move_of_a_film_atom_Å": 0.11, "it_and_its_neighbours_Å": "Ag 0.00 0.00 0.44; Al 1.47 2.12 0.00; Al -1.47 -2.12 0.00; Al 2.50 -0.71 -0.01; Al -2.50 0.71 -0.01; Al 0.48 -1.34 -2.08; Al -0.48 1.34 -2.08; Ni 0.97 -2.71 -0.17; Ni -0.97 2.71 -0.17"}}, {"site_under_the_outermost_atoms_Å": 2.1, "the_guest_lies": "in the site", "formation_energy_eV": {"rev-vdW-DF2": 1.51, "RPBE": 1.56, "BEEF-vdW": 1.71, "r²SCAN+rVV10": 1.67, "range": "0.20 eV, 12% of their mean size", "signs": "agree"}, "energy_over_that_at_4.2_Å_eV": {"rev-vdW-DF2": -0.2, "RPBE": -0.16, "BEEF-vdW": -0.18, "r²SCAN+rVV10": -0.19, "range": "0.04 eV, 22% of their mean size", "signs": "agree"}, "in_rev-vdW-DF2": {"move_off_the_site_Å": 0.08, "height_over_the_clean_face's_outermost_atoms_Å": -2.06, "nearest_neighbours_Å": {"Al": [2.58, 2.58, 2.6, 2.6, 2.63, 2.63, 2.72, 2.72], "Ni": [2.79, 2.79, 2.87, 2.87, 2.91, 2.91]}, "bader_charge_e": -1.35, "largest_move_of_a_film_atom_Å": 0.22, "it_and_its_neighbours_Å": "Ag 0.00 0.00 -2.06; Al -1.48 -2.11 -2.09; Al 1.48 2.11 -2.09; Al 2.50 -0.70 -2.09; Al -2.50 0.70 -2.09; Al 0.50 -1.40 -4.22; Al -0.50 1.41 -4.22; Al 0.50 -1.41 0.21; Al -0.50 1.41 0.21; Ni 1.92 0.68 -0.15; Ni -1.92 -0.68 -0.15; Ni 0.96 -2.70 -2.13; Ni -0.96 2.71 -2.13; Ni -1.92 -0.68 -4.14; Ni 1.92 0.68 -4.14"}}, {"site_under_the_outermost_atoms_Å": 4.2, "the_guest_lies": "in the site", "formation_energy_eV": {"rev-vdW-DF2": 1.71, "RPBE": 1.72, "BEEF-vdW": 1.88, "r²SCAN+rVV10": 1.86, "range": "0.17 eV, 9% of their mean size", "signs": "agree"}, "in_rev-vdW-DF2": {"move_off_the_site_Å": 0.05, "height_over_the_clean_face's_outermost_atoms_Å": -4.11, "nearest_neighbours_Å": {"Al": [2.58, 2.58, 2.6, 2.6, 2.61, 2.61, 2.61, 2.61], "Ni": [2.85, 2.86, 2.88, 2.88, 2.91, 2.91]}, "bader_charge_e": -1.51, "largest_move_of_a_film_atom_Å": 0.17, "it_and_its_neighbours_Å": "Ag 0.00 0.00 -4.11; Al -1.47 -2.12 -4.14; Al 1.47 2.12 -4.14; Al -2.50 0.71 -4.14; Al 2.50 -0.71 -4.14; Al 0.50 -1.40 -6.25; Al -0.50 1.41 -6.25; Al 0.50 -1.42 -1.97; Al -0.50 1.42 -1.97; Ni 1.92 0.68 -2.10; Ni -1.92 -0.67 -2.10; Ni 0.97 -2.72 -4.11; Ni -0.97 2.72 -4.11; Ni -1.92 -0.68 -6.19; Ni 1.92 0.68 -6.19"}}], "run_times": ["rev-vdW-DF2 single points on a crystal at several volumes in VASP, 3 runs (1 to 2 atoms): 347 to 381 s each on 16 vCPUs (AMD EPYC).", "RPBE single points on a crystal at several volumes in VASP, 3 runs (1 to 2 atoms): 27 to 41 s each on 16 vCPUs (AMD EPYC).", "BEEF-vdW single points on a crystal at several volumes in VASP, 3 runs (1 to 2 atoms): 380 to 414 s each on 16 vCPUs (AMD EPYC).", "r²SCAN+rVV10 single points on a crystal at several volumes in VASP, 3 runs (1 to 2 atoms): 86 to 118 s each on 16 vCPUs (AMD EPYC).", "a search with the learned potential PET-MAD, 4 runs (72 atoms): 42 to 57 s each on 16 vCPUs (AMD EPYC).", "rev-vdW-DF2 relaxation of a slab in VASP, with the learned potential PET-MAD choosing the steps, 5 runs (72 atoms): 677 to 1,182 s each on 16 vCPUs (AMD EPYC, Intel Xeon).", "rev-vdW-DF2 single point on a slab in VASP, with Bader's charges by critic2, 4 runs (72 atoms): 453 to 715 s each on 16 vCPUs (AMD EPYC, Intel Xeon).", "RPBE, BEEF-vdW and r²SCAN+rVV10 single points on a slab in VASP, 4 runs (72 atoms): 1,709 to 2,386 s each on 16 vCPUs (AMD EPYC).", "rev-vdW-DF2 test for spin in VASP, 4 runs (72 atoms): 1,270 to 1,571 s each on 16 vCPUs (AMD EPYC, Intel Xeon)."]}